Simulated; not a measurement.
{"formula": "SrCaIr2N2", "space_group": "P-4m2", "property": "Bader charges", "method": {"name": "r²SCAN, with Bader's analysis of the density", "program": "our DFT code", "known_error": "In our tests on over 100 crystals, our DFT code's and VASP's mean charges of an element differed by 0.01 e in the median, and by about 0.3 e at most, in perchlorates, where our DFT code's match a calculation with all the electrons."}, "notes": ["A Bader charge is not an oxidation state: in a salt it's usually smaller, and in an alloy it also counts how the atoms share the space.", "Our own script averages the atoms' charges, and gives any maximum of the density on a bond between two like atoms of a non-metal or metalloid to those atoms.", "Electrons between the atoms, as in an electride, count as an atom's unless the density has a maximum there.", "The values leave out spin–orbit coupling."], "structure": {"cell": {"a": 3.732, "c": 7.56}, "sites": [["Sr", "1a", 0, 0, 0], ["Ca", "1d", 0, 0, 0.5], ["Ir", "2f", 0.5, 0.5, 0.2693], ["N", "2g", 0, 0.5, 0.2675]], "relaxed_in": "r²SCAN", "starting_structure": "a calculated one from the Open Quantum Materials Database"}, "values": {"mean_charges_e": {"Sr": 1.47, "Ca": 1.48, "Ir": -0.15, "N": -1.32}, "mean_basin_volumes_Å3": {"Sr": 17.5, "Ca": 12.3, "Ir": 25.4, "N": 12.3}}, "ground_state": {"method": "r²SCAN", "program": "our DFT code", "energy_above_hull_meV_per_atom": 0, "magnetic_order": "none"}, "run_times": {"this_property": ["Our DFT code, r²SCAN single point with Bader charges (6 atoms, 800 k-points): 22 s on 4 vCPUs (AMD EPYC)."]}}